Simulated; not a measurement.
{"material": "La on AlP(001)", "family": "semiconductors under one contact", "design": {"semiconductor": "AlP", "face": "(001)", "contact": "La"}, "name": "La on AlP(001)", "semiconductor": "AlP", "semiconductor_face": "(001)", "contact": "La", "contact_structure": "fcc", "contact_space_group": "Fm-3m", "spin": "none, so any magnetic order is left out", "terminating_element": null, "segregated_element": null, "method": "Periodic cells of alternating semiconductor and contact, each with two interfaces and its own orientation of the contact, which takes the strain. The learned potential PET-MAD chose each cell's endings and arrangement. Our DFT code then relaxed all but the semiconductor's middle in r²SCAN (PAW, 480 eV). A barrier joins r²SCAN's Fermi level to the bulk's HSE06 band edges through the electrostatic potential in that middle, with spin–orbit coupling in the valence edge. It and the interface energy are means of the cell's two interfaces. The interface energy is against the bulk semiconductor and the strained contact, whose strain energy is the learned potential's, at the chemical potentials given, which are in the middle of any range that is left free, and against the pure element for any added atoms. That with no reservoir has each cell at the potentials that favour it least, of those that the two crystals allow. A relaxation has settled once its forces are under 0.12 eV/Å and the next step promises under 0.03 eV, or once they are under 0.35 eV/Å and two steps have gained under 0.03 eV.", "check_against_measurements": {"summary": "The calculated electron barriers were compared with 84 published values, for cleanly laid metals and a few silicides on 16 semiconductors, and their difference between two semiconductors under one contact was 0.42 eV off (root mean square), or 0.38 eV without two partly finished cases. Diamond, SiC, GaN and ZnO were then set aside, as their barriers had been 0.6 to 1.2 eV off in separate checks of changing the contact, and on the other eleven it was 0.30 eV off, against 0.58 eV for predicting none, with barriers that were 0.16 eV too low on average, and nearly 0.4 eV on ZnS, ZnTe and CdTe. The difference between two contacts on one III–V crystal was worse than predicting none, and so was that between two nitrides or other such compounds on Si or Ge. On Ge, counting a later comparison, six of the seven contacts that were calculated under 0.35 eV measure 0.49 to 0.60. The ordered alloys, InAs, GaSb, AlSb, AlP, BP, BAs, BeTe, CdSe, the polar faces of CdS, compound contacts on any of these but Si and Ge, hole barriers, interface energies and the effect of changing the face are unchecked.", "properties": {"electron barrier": {"bar": "missed, with an error in a change of 0.42 eV, against a bar of 0.40 and 1.50 for predicting no change, once two partly finished cases are counted", "least_change_taken_as_resolved": "0.45 eV"}}, "failed": {"a barrier's change between two contacts on one III–V crystal": "an error in a change of 0.22 eV, against a bar of 0.40 and 0.17 for predicting no change", "a barrier's change between two nitrides or other such compounds on Si or Ge": "an error in a change of 0.36 eV, against a bar of 0.40 and 0.26 for predicting no change"}}, "notes": ["every interface is clean and at 0 K; the search lets the outer 3 to 4 Å of each crystal mix, which for a reactive metal can take up most or all of the contact, as that may be only 11 Å thick", "the search is short and can miss the lowest arrangement, and the barriers have no image lowering or band bending", "the k-mesh is shifted to leave out the zone's centre, so states at a band's very edge aren't sampled; a negative barrier means that the Fermi level lies in the band, and its size is rough", "VASP supplied the band edges' small steps from the k-mesh to the true extrema, and the spin–orbit shift"], "caution": "Some of these results are doubtful; see the notes after them.", "electron_barrier_eV": 0.01, "hole_barrier_eV": 2.25, "hse06_band_gap_eV": 2.26, "interface_energy_J_per_m2": -2.24, "interface_energy_with_no_reservoir_J_per_m2": -1.44, "values_are": "means over the cells", "cells_without_a_result": 0, "barrier_standard_error_eV": 0.1, "barrier_standard_error_is": "from the 0.14 eV by which such a contact's cells usually scatter", "chemical_potentials_against_the_elements_eV": {"Al": -0.75, "P": -0.75, "La": 0.0}, "cells": [{"contact_face": "(100)", "contact_strains_percent": [3.5, 3.5], "area_angstrom2": 59.9, "formula": "Al36La24P44", "electron_barrier_eV": -0.03, "hole_barrier_eV": 2.29, "interface_energy_J_per_m2": -2.36, "k_mesh": [4, 4, 1], "largest_force_eV_per_angstrom": 0.092, "relaxation_settled": true, "thickest_mixed_layer_angstrom": 2.9, "contact_atoms": 24, "contact_atoms_over_3.6_angstrom_from_the_semiconductors": 4, "structure_from_the_learned_potential": {"lattice_angstrom": [[7.738, 0.0, 0.0], [0.0, 7.738, 0.0], [-0.269, -2.817, 41.487]], "species": ["La", "La", "La", "La", "P", "P", "La", "La", "La", "La", "P", "P", "P", "P", "Al", "Al", "Al", "Al", "P", "P", "P", "P", "Al", "Al", "Al", "Al", "P", "P", "P", "P", "Al", "Al", "Al", "Al", "P", "P", "P", "P", "Al", "Al", "Al", "Al", "P", "P", "P", "P", "Al", "Al", "Al", "Al", "P", "P", "P", "P", "Al", "Al", "Al", "Al", "P", "P", "P", "P", "Al", "Al", "Al", "Al", "P", "P", "P", "P", "Al", "Al", "Al", "Al", "P", "P", "P", "P", "Al", "Al", "Al", "Al", "P", "P", "P", "P", "La", "La", "La", "La", "P", "P", "La", "La", "La", "La", "La", "La", "La", "La", "La", "La", "La", "La"], "cartesian_positions_angstrom": [[1.926, 6.655, -17.925], [5.798, 6.652, -17.953], [1.926, 3.046, -17.245], [5.801, 3.033, -17.285], [3.866, 0.787, -16.771], [-0.009, 0.791, -16.797], [0.0, 5.881, -14.581], [3.867, 5.886, -14.582], [3.872, 1.889, -14.113], [-0.0, 1.887, -14.126], [5.805, 3.979, -13.172], [1.935, 3.978, -13.173], [5.805, 7.643, -13.022], [1.933, 7.644, -13.022], [0.003, 3.973, -11.658], [3.872, 3.976, -11.657], [3.871, 7.643, -11.564], [0.002, 7.642, -11.565], [3.873, 1.962, -10.368], [7.742, 1.959, -10.365], [3.871, 5.781, -10.171], [0.001, 5.779, -10.172], [1.938, 1.952, -8.945], [5.808, 1.951, -8.944], [1.935, 5.794, -8.81], [5.806, 5.794, -8.809], [1.937, 3.839, -7.518], [1.937, 0.036, -7.544], [5.806, 7.773, -7.544], [5.806, 3.838, -7.52], [3.872, 3.86, -6.136], [3.872, 0.011, -6.148], [0.002, 3.86, -6.136], [0.003, 0.011, -6.148], [3.869, 5.804, -4.788], [3.869, 1.935, -4.788], [0.0, 5.804, -4.788], [0.0, 1.935, -4.788], [5.804, 1.935, -3.42], [5.804, 5.804, -3.42], [1.935, 1.935, -3.42], [1.935, 5.804, -3.42], [5.804, 3.869, -2.052], [5.804, 0.0, -2.052], [1.935, 3.869, -2.052], [1.935, 0.0, -2.052], [0.0, 0.0, -0.684], [0.0, 3.869, -0.684], [3.869, 0.0, -0.684], [3.869, 3.869, -0.684], [0.0, 1.935, 0.684], [0.0, 5.804, 0.684], [3.869, 1.935, 0.684], [3.869, 5.804, 0.684], [1.935, 5.804, 2.052], [1.935, 1.935, 2.052], [5.804, 5.804, 2.052], [5.804, 1.935, 2.052], [1.935, 0.0, 3.42], [1.935, 3.869, 3.42], [5.804, 0.0, 3.42], [5.804, 3.869, 3.42], [3.869, 3.869, 4.788], [3.869, 0.0, 4.788], [7.738, 3.869, 4.788], [7.738, 0.0, 4.788], [3.858, 5.804, 6.172], [3.858, 1.934, 6.174], [7.748, 5.804, 6.178], [7.748, 1.934, 6.18], [5.799, 5.8, 7.496], [5.8, 1.936, 7.5], [1.938, 5.802, 7.541], [1.938, 1.932, 7.544], [5.793, 7.735, 8.88], [5.792, 3.87, 8.887], [1.94, 3.869, 8.943], [1.941, 7.734, 8.948], [7.701, 7.732, 10.232], [7.708, 3.872, 10.234], [3.902, 7.735, 10.263], [3.893, 3.87, 10.266], [7.709, 5.796, 11.728], [7.707, 1.937, 11.713], [3.892, 1.936, 11.763], [3.89, 5.798, 11.78], [1.911, 7.743, 12.867], [1.905, 3.858, 12.937], [5.821, 7.739, 13.029], [5.814, 3.859, 13.026], [1.635, 7.725, 15.666], [1.656, 3.857, 15.784], [3.795, 5.783, 16.048], [3.767, 1.918, 16.171], [7.336, 1.93, 16.327], [7.316, 5.776, 16.271], [5.506, 3.839, 19.261], [5.519, 7.709, 19.011], [1.691, 3.906, 18.777], [1.714, 7.572, 18.603], [3.623, 1.792, 21.122], [3.539, 5.999, 21.703], [7.4, 1.79, 21.055], [7.532, 5.976, 21.648]]}, "structure_relaxed_in_r2scan": {"lattice_angstrom": [[7.738, 0.0, 0.0], [0.0, 7.738, 0.0], [0.06, -3.304, 41.502]], "species": ["La", "La", "La", "La", "P", "P", "La", "La", "La", "La", "P", "P", "P", "P", "Al", "Al", "Al", "Al", "P", "P", "P", "P", "Al", "Al", "Al", "Al", "P", "P", "P", "P", "Al", "Al", "Al", "Al", "P", "P", "P", "P", "Al", "Al", "Al", "Al", "P", "P", "P", "P", "Al", "Al", "Al", "Al", "P", "P", "P", "P", "Al", "Al", "Al", "Al", "P", "P", "P", "P", "Al", "Al", "Al", "Al", "P", "P", "P", "P", "Al", "Al", "Al", "Al", "P", "P", "P", "P", "Al", "Al", "Al", "Al", "P", "P", "P", "P", "La", "La", "La", "La", "P", "P", "La", "La", "La", "La", "La", "La", "La", "La", "La", "La", "La", "La"], "cartesian_positions_angstrom": [[1.934, 7.014, -17.858], [5.804, 7.051, -17.816], [1.936, 3.445, -17.264], [5.797, 3.483, -17.099], [3.854, 1.217, -16.926], [0.014, 1.221, -16.931], [0.015, 5.857, -14.552], [3.855, 5.86, -14.557], [3.856, 1.875, -14.189], [0.01, 1.873, -14.192], [5.804, 3.935, -13.23], [1.933, 3.943, -13.168], [5.803, 7.663, -13.042], [1.933, 7.665, -13.018], [-0.005, 3.946, -11.694], [3.872, 3.947, -11.694], [3.876, 7.668, -11.6], [-0.009, 7.669, -11.6], [3.874, 1.96, -10.353], [7.732, 1.96, -10.353], [3.874, 5.778, -10.221], [-0.007, 5.778, -10.222], [1.934, 1.949, -8.977], [5.803, 1.948, -8.967], [1.933, 5.792, -8.88], [5.803, 5.794, -8.869], [1.934, 3.848, -7.543], [1.934, 0.022, -7.564], [5.803, 7.761, -7.554], [5.803, 3.848, -7.534], [3.866, 3.863, -6.163], [3.866, 0.007, -6.174], [0.002, 3.862, -6.164], [0.002, 0.007, -6.174], [3.869, 5.804, -4.788], [3.869, 1.935, -4.788], [0.0, 5.804, -4.788], [0.0, 1.935, -4.788], [5.804, 1.935, -3.42], [5.804, 5.804, -3.42], [1.935, 1.935, -3.42], [1.935, 5.804, -3.42], [5.804, 3.869, -2.052], [5.804, 0.0, -2.052], [1.935, 3.869, -2.052], [1.935, 0.0, -2.052], [0.0, 0.0, -0.684], [0.0, 3.869, -0.684], [3.869, 0.0, -0.684], [3.869, 3.869, -0.684], [0.0, 1.935, 0.684], [0.0, 5.804, 0.684], [3.869, 1.935, 0.684], [3.869, 5.804, 0.684], [1.935, 5.804, 2.052], [1.935, 1.935, 2.052], [5.804, 5.804, 2.052], [5.804, 1.935, 2.052], [1.935, 0.0, 3.42], [1.935, 3.869, 3.42], [5.804, 0.0, 3.42], [5.804, 3.869, 3.42], [3.869, 3.869, 4.788], [3.869, 0.0, 4.788], [7.738, 3.869, 4.788], [7.738, 0.0, 4.788], [3.867, 5.804, 6.16], [3.867, 1.934, 6.164], [7.745, 5.804, 6.165], [7.745, 1.934, 6.169], [5.805, 5.802, 7.525], [5.805, 1.935, 7.531], [1.94, 5.802, 7.547], [1.94, 1.936, 7.554], [5.808, 7.734, 8.892], [5.808, 3.872, 8.894], [1.94, 3.873, 8.928], [1.94, 7.734, 8.926], [7.725, 7.736, 10.27], [7.725, 3.872, 10.271], [3.894, 7.737, 10.274], [3.894, 3.871, 10.277], [7.727, 5.8, 11.739], [7.73, 1.937, 11.709], [3.893, 1.936, 11.718], [3.899, 5.801, 11.747], [1.941, 7.738, 12.93], [1.941, 3.865, 12.956], [5.818, 7.74, 13.007], [5.818, 3.87, 13.034], [1.993, 7.778, 15.753], [1.982, 3.886, 15.819], [4.086, 5.827, 16.182], [4.029, 1.958, 16.422], [7.681, 1.955, 16.417], [7.613, 5.83, 16.185], [5.824, 3.888, 19.077], [5.859, 7.544, 18.939], [1.98, 3.932, 18.783], [1.981, 7.752, 18.685], [3.997, 1.937, 21.132], [3.963, 5.932, 21.617], [7.667, 1.935, 21.117], [7.777, 5.933, 21.612]]}}, {"contact_face": "(110)", "contact_strains_percent": [3.5, -2.4], "area_angstrom2": 59.9, "formula": "Al32La24P40", "electron_barrier_eV": 0.05, "hole_barrier_eV": 2.21, "interface_energy_J_per_m2": -2.12, "k_mesh": [6, 2, 1], "largest_force_eV_per_angstrom": 0.095, "relaxation_settled": true, "thickest_mixed_layer_angstrom": 3.9, "contact_atoms": 24, "contact_atoms_over_3.6_angstrom_from_the_semiconductors": 2, "structure_from_the_learned_potential": {"lattice_angstrom": [[3.869, 3.869, 0.0], [-7.738, 7.738, 0.0], [-2.938, 2.582, 37.968]], "species": ["P", "La", "La", "P", "La", "La", "La", "La", "P", "P", "P", "P", "Al", "Al", "Al", "Al", "P", "P", "P", "P", "Al", "Al", "Al", "Al", "P", "P", "P", "P", "Al", "Al", "Al", "Al", "P", "P", "P", "P", "Al", "Al", "Al", "Al", "P", "P", "P", "P", "Al", "Al", "Al", "Al", "P", "P", "P", "P", "Al", "Al", "Al", "Al", "P", "P", "P", "P", "Al", "Al", "Al", "Al", "P", "P", "P", "P", "Al", "Al", "Al", "Al", "P", "P", "P", "P", "La", "La", "La", "La", "P", "La", "La", "P", "La", "La", "La", "La", "La", "La", "La", "La", "La", "La", "La", "La"], "cartesian_positions_angstrom": [[-2.047, 7.649, -15.288], [-0.09, 5.716, -14.241], [-4.046, 9.585, -14.193], [1.308, 3.298, -13.794], [-1.952, 7.737, -12.08], [-1.891, 3.864, -11.6], [-5.862, 7.762, -11.573], [1.954, 3.882, -11.166], [-3.86, 5.805, -10.457], [-3.802, 9.579, -10.388], [-0.064, 5.913, -10.414], [-0.002, 1.954, -10.166], [-5.729, 5.718, -8.944], [-1.99, 5.887, -8.953], [-5.742, 9.59, -8.787], [-1.994, 2.034, -8.793], [-1.933, 7.736, -7.512], [-5.783, 7.644, -7.524], [1.938, 3.881, -7.55], [-1.946, 3.972, -7.522], [0.007, -0.002, -6.145], [-0.001, 3.871, -6.144], [-3.876, 3.879, -6.13], [-3.858, 7.73, -6.13], [0.0, 1.935, -4.788], [0.0, 5.804, -4.788], [-3.869, 5.804, -4.788], [-3.869, 9.673, -4.788], [-1.935, 9.673, -3.42], [1.935, 1.935, -3.42], [1.935, 5.804, -3.42], [-1.935, 5.804, -3.42], [-5.804, 7.738, -2.052], [1.935, 3.869, -2.052], [-1.935, 3.869, -2.052], [-1.935, 7.738, -2.052], [-3.869, 3.869, -0.684], [-3.869, 7.738, -0.684], [0.0, 0.0, -0.684], [0.0, 3.869, -0.684], [-3.869, 5.804, 0.684], [-3.869, 9.673, 0.684], [0.0, 1.935, 0.684], [0.0, 5.804, 0.684], [1.935, 5.804, 2.052], [-1.935, 5.804, 2.052], [-5.804, 5.804, 2.052], [1.935, 1.935, 2.052], [-1.935, 3.869, 3.42], [-1.935, 7.738, 3.42], [-5.804, 7.738, 3.42], [1.935, 3.869, 3.42], [0.0, 0.0, 4.788], [0.0, 3.869, 4.788], [-3.869, 3.869, 4.788], [-3.869, 7.738, 4.788], [0.009, 1.933, 6.176], [0.0, 5.802, 6.169], [-3.883, 5.803, 6.173], [-3.866, 9.672, 6.172], [-1.943, 5.807, 7.51], [-5.813, 5.814, 7.533], [1.936, 5.806, 7.514], [-5.792, 9.644, 7.528], [-1.952, 3.877, 8.896], [-1.981, 7.741, 8.896], [-5.786, 7.728, 8.96], [1.973, 3.851, 8.888], [0.02, 3.869, 10.181], [-0.054, 7.76, 10.214], [-7.736, 7.708, 10.286], [-3.851, 7.727, 10.335], [0.014, 5.814, 11.596], [0.014, 1.965, 11.712], [-3.909, 5.774, 11.799], [-3.866, 9.628, 11.852], [1.917, 3.975, 13.086], [-1.914, 3.921, 12.869], [-1.828, 7.515, 13.315], [-5.872, 7.727, 13.032], [-0.184, 5.077, 14.976], [-1.762, 2.66, 16.1], [-4.856, 6.042, 16.215], [-7.312, 8.125, 15.637], [-4.063, 8.999, 16.12], [1.39, 3.269, 16.776], [-1.411, 6.258, 17.389], [-7.168, 8.062, 18.659], [-2.193, 3.085, 19.518], [-4.465, 5.347, 19.567], [1.382, 3.608, 20.208], [-1.535, 6.027, 21.148], [-3.992, 8.914, 19.938], [-3.451, 3.983, 23.19], [-5.873, 7.228, 22.466], [-8.058, 9.463, 22.616]]}, "structure_relaxed_in_r2scan": {"lattice_angstrom": [[3.869, 3.869, 0.0], [-7.738, 7.738, 0.0], [-3.546, 2.313, 38.042]], "species": ["P", "La", "La", "P", "La", "La", "La", "La", "P", "P", "P", "P", "Al", "Al", "Al", "Al", "P", "P", "P", "P", "Al", "Al", "Al", "Al", "P", "P", "P", "P", "Al", "Al", "Al", "Al", "P", "P", "P", "P", "Al", "Al", "Al", "Al", "P", "P", "P", "P", "Al", "Al", "Al", "Al", "P", "P", "P", "P", "Al", "Al", "Al", "Al", "P", "P", "P", "P", "Al", "Al", "Al", "Al", "P", "P", "P", "P", "Al", "Al", "Al", "Al", "P", "P", "P", "P", "La", "La", "La", "La", "P", "La", "La", "P", "La", "La", "La", "La", "La", "La", "La", "La", "La", "La", "La", "La"], "cartesian_positions_angstrom": [[-1.796, 7.623, -15.326], [-0.121, 5.928, -13.651], [-4.013, 9.684, -14.367], [1.774, 3.956, -14.212], [-1.951, 7.749, -12.065], [-1.99, 3.948, -11.518], [-5.775, 7.702, -11.603], [1.947, 3.88, -11.436], [-3.892, 5.822, -10.33], [-3.838, 9.615, -10.38], [-0.031, 5.873, -10.424], [0.006, 1.944, -10.297], [-5.779, 5.742, -8.904], [-1.971, 5.888, -8.924], [-5.786, 9.611, -8.862], [-1.961, 1.974, -8.866], [-1.935, 7.74, -7.486], [-5.805, 7.69, -7.522], [1.938, 3.862, -7.556], [-1.933, 3.919, -7.548], [-0.004, 0.0, -6.157], [-0.001, 3.869, -6.166], [-3.854, 3.874, -6.151], [-3.878, 7.734, -6.144], [0.0, 1.935, -4.788], [0.0, 5.804, -4.788], [-3.869, 5.804, -4.788], [-3.869, 9.673, -4.788], [-1.935, 9.673, -3.42], [1.935, 1.935, -3.42], [1.935, 5.804, -3.42], [-1.935, 5.804, -3.42], [-5.804, 7.738, -2.052], [1.935, 3.869, -2.052], [-1.935, 3.869, -2.052], [-1.935, 7.738, -2.052], [-3.869, 3.869, -0.684], [-3.869, 7.738, -0.684], [0.0, 0.0, -0.684], [0.0, 3.869, -0.684], [-3.869, 5.804, 0.684], [-3.869, 9.673, 0.684], [0.0, 1.935, 0.684], [0.0, 5.804, 0.684], [1.935, 5.804, 2.052], [-1.935, 5.804, 2.052], [-5.804, 5.804, 2.052], [1.935, 1.935, 2.052], [-1.935, 3.869, 3.42], [-1.935, 7.738, 3.42], [-5.804, 7.738, 3.42], [1.935, 3.869, 3.42], [0.0, 0.0, 4.788], [0.0, 3.869, 4.788], [-3.869, 3.869, 4.788], [-3.869, 7.738, 4.788], [0.007, 1.938, 6.158], [0.003, 5.806, 6.165], [-3.88, 5.802, 6.162], [-3.877, 9.67, 6.148], [-1.942, 5.823, 7.528], [-5.82, 5.807, 7.527], [1.941, 5.813, 7.53], [-5.798, 9.64, 7.53], [-1.965, 3.894, 8.897], [-2.014, 7.758, 8.91], [-5.778, 7.713, 8.918], [2.005, 3.85, 8.859], [0.05, 3.845, 10.128], [-0.08, 7.823, 10.219], [-7.695, 7.654, 10.29], [-3.904, 7.774, 10.379], [0.004, 5.817, 11.509], [0.048, 1.915, 11.607], [-3.929, 5.83, 11.832], [-3.881, 9.665, 11.862], [1.829, 3.999, 13.034], [-1.865, 3.865, 12.702], [-1.782, 7.576, 13.215], [-5.94, 7.824, 13.289], [-0.811, 5.01, 15.096], [-2.38, 2.654, 16.277], [-3.855, 5.729, 15.604], [-8.182, 8.252, 15.357], [-3.639, 9.213, 15.929], [1.055, 2.93, 16.573], [-1.435, 6.08, 17.936], [-7.276, 7.836, 18.204], [-2.181, 2.983, 19.977], [-4.842, 5.393, 18.952], [1.144, 3.434, 20.24], [-1.837, 6.386, 20.985], [-4.275, 8.75, 19.864], [-3.679, 4.311, 23.504], [-6.032, 6.71, 22.039], [-8.168, 8.889, 22.901]]}}], "notes_on_the_results": {"notes": ["in cells 1 and 2 the two interfaces together are rich in the semiconductor's anions, as the search could choose among a face's endings and add atoms; a real contact with fewer to draw on could have another barrier", "at electron barriers under 0.04 eV the Fermi level is inside r²SCAN's own conduction band, whose electrons may hold the barrier up", "in all of its cells the two crystals have mixed, so the interface isn't abrupt: the barrier there is that of the mixed layer found, and not of the contact's own crystal and face, and the interface energy includes the heat of that reaction, as far as this thin cell and short search let it go", "the search could add or remove atoms at the chemical potentials given, as if from a reservoir, and the interface energy includes what that gained; had the two crystals been their only source, with pure elements left over, the same cells would give −1.44 J/m², or less if those elements reacted in turn", "in cell 2 the thin contact has sheared, changed its structure or lost its order, as most atoms in its middle have left its crystal's sites, and the interface energy includes what that gained"]}, "run_times": ["structure search with the learned potential PET-MAD, 5 runs (94 to 119 atoms): 399 to 566 s each on 16 vCPUs (AMD EPYC).", "r²SCAN relaxation in our DFT code, 2 runs (96 to 104 atoms): 312 to 355 s each on 16 vCPUs (Intel Xeon).", "r²SCAN single point in our DFT code (104 atoms): 364 s on 16 vCPUs (AMD EPYC).", "r²SCAN single point in our DFT code (96 atoms): 56 s on 16 vCPUs (AMD EPYC)."]}